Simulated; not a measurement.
{"formula": "Ba2MgSbO6", "space_group": "R-3m", "property": "magnetic ground state among collinear orders", "method": {"name": "r²SCAN", "program": "dft", "known_error": "On oxides and halides that come out as metals without a U in our tests, it told rightly whether a magnet has a net moment or is an antiferromagnet in 25 of 44, and gave moments to 32 of 38 that have no magnetic order. Its competing phases and elements may have used any of our builds. Put on one zero, their energies agreed within 0.13 meV per atom in nine of ten, but about one magnetic run in fifty ended in another state."}, "notes": ["The moments are spins alone, and a site's is that within a sphere whose radius is about 0.4 of its atom's shortest bond.", "A label such as O1 counts that element's sites, in the structure's order.", "The values with spin–orbit coupling rest on a further run, with no atom moved and the spins started along c. All the others leave it out.", "r²SCAN can give a metal moments that are too large, or that the real one lacks, and can choose the wrong order."], "caution": "Some of these results are doubtful; see the notes after them.", "values": {"magnetic_order": "ferromagnetic", "kind_of_order_is_decided_in_this_method": false, "net_moment_μB_per_formula_unit": 1.0, "magnetisation_T": 0.081, "site_moments_μB": {"O1": 0.19, "O2": 0.13}, "spin_polarisation_at_fermi_level_percent": -100, "whole_band_gap_of_the_insulating_spin_eV": 4.48, "with_spin_orbit": {"sizes_of_spin_moments_μB": {"O": 0.16}, "net_spin_moment_μB_per_formula_unit": 1.0}, "without_it_on_the_same_k_points": {"sizes_of_spin_moments_μB": {"O": 0.16}, "net_spin_moment_μB_per_formula_unit": 1.0}, "list_of_orders": [{"order": "parallel spins", "energy_meV_per_magnetic_atom": 0}, {"order": "spins opposed in all of the O1–O1 pairs at 3.12 Å, none at 3.15 Å and none at 7.09 Å", "energy_meV_per_magnetic_atom": 2.1}, {"order": "spins opposed in none of the O1–O1 pairs at 3.12 Å, none at 3.15 Å and all at 7.09 Å", "energy_meV_per_magnetic_atom": 2.3}, {"order": "spins opposed in all of the O1–O1 pairs at 3.12 Å, none at 3.15 Å and all at 7.09 Å", "energy_meV_per_magnetic_atom": 4.0}]}, "structure": {"cell": {"a": 5.826, "c": 29.387}, "sites": [["Ba", "6c", 0, 0, 0.1283], ["Ba", "6c", 0, 0, 0.288], ["Mg", "3a", 0, 0, 0], ["Mg", "3b", 0, 0, 0.5], ["Sb", "6c", 0, 0, 0.4093], ["O", "18h", 0.153, 0.847, 0.4539], ["O", "18h", 0.1642, 0.8358, 0.6258]], "relaxed_in": "r²SCAN", "starting_structure": "a calculated one from the Alexandria database"}, "ground_state": {"method": "r²SCAN", "program": "dft", "energy_above_hull_meV_per_atom": 108}, "notes_on_the_results": {"notes": ["By their coarse meshes of k-points, the list's energies can be several meV off.", "The polarisation is averaged over about 0.1 eV, and is negative since it favours the minority spin.", "The magnetic order is undecided, since the lowest states are too close to rank with confidence. One of them has opposed spins and no net moment, and the values are for another.", "This is the lowest state found from 15 collinear starts. The list's distances and energies, per O, are from rougher runs with fewer k-points, on the structure relaxed from parallel spins. With the two compared states relaxed and with the full k-points, the best other state (spins opposed in none of the pairs at 3.12 Å, none at 3.15 Å and all at 7.09 Å) lies 1.9 meV per O higher. The list leaves out further states, from +6.0 up.", "It is a half-metal, with its gap in the majority spin. The crystal's carriers and moments are those of holes in its anions' p bands. A functional without exact exchange spreads such holes too far, and so can a hybrid on the same symmetric structure. A real crystal would probably trap them, on single anions or in bonds between two, and not be a magnetic metal."]}}